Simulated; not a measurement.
{"formula": "Li3CeTe3", "space_group": "R-3", "property": "effective masses", "method": {"name": "r²SCAN+rVV10 without spin–orbit coupling or phonons, as the bare bands' conductivity masses, averaged over each edge's carriers at 300 K", "program": "The DFT code and BoltzTraP2 26.3.1"}, "notes": ["A carrier's mass is the harmonic mean over directions.", "The distance to the next band is the least at one k-point, among the states within 0.1 eV of the edge.", "Spin–orbit coupling on its heavy atoms can change the masses markedly.", "The moments are held in their order, which a real crystal may have lost at 300 K. Another order, even of nearly the same energy, can halve or double a heavy mass.", "Values are capped at 50 mₑ. A heavier mass is only rough, and the interpolation's noise can make it far too light.", "Coordinates of k are in the reciprocal axes of the conventional cell.", "The remaining notes are on the crystal's structure and ground state.", "r²SCAN leaves the 4f electron of trivalent Ce at the Fermi level, which can make an insulator a metal. A partly filled 4f shell has several states in r²SCAN, and a calculation can end in one that is up to 0.1 eV per atom above the lowest.", "r²SCAN+rVV10 can choose the wrong magnetic order, or give one to a crystal that really has none."], "caution": "Some of these results are doubtful; see the notes after them.", "structure": {"cell": {"a": 7.962, "c": 22.184}, "sites": [["Li", "18f", 0.0055, 0.3181, 0.1227], ["Ce", "6c", 0, 0, 0.334], ["Te", "18f", 0.0028, 0.3509, 0.9164]], "relaxed_in": "r²SCAN+rVV10", "starting_structure": "a calculated one from the Alexandria database"}, "values": {"electron_mass_mₑ": "over 50", "electron_masses_by_direction_mₑ": {"in the ab plane": 44, "along c": "over 50"}, "electron_density_of_states_mass_mₑ": 33, "effective_density_of_conduction_states_at_300_K_per_cm3": 4.7e+21, "conduction_bottom_at": "zone-boundary point k = (0, 0.5, 1)", "distance_to_the_next_conduction_band_of_its_spin_eV": 0.0, "hole_mass_mₑ": "over 50", "hole_masses_by_direction_mₑ": {"in the ab plane": "over 50", "along c": "over 50"}, "hole_density_of_states_mass_mₑ": 33, "effective_density_of_valence_states_at_300_K_per_cm3": 4.7e+21, "valence_top_at": "zone-boundary point k = (0, 0.5, 1)", "distance_to_the_next_valence_band_of_its_spin_eV": 0.79}, "ground_state": {"method": "r²SCAN+rVV10", "program": "dft", "energy_above_hull_meV_per_atom": 26, "magnetic_order": "antiferromagnetic"}, "notes_on_the_results": {"notes": ["Electrons, whose edge lies at the zone-boundary point k = (0, 0.5, 1): 43.6 mₑ in the ab plane and 82 along c, with a harmonic mean of 52. Their density-of-states mass, with all bands and valleys, is 32.6 mₑ. At the edge's own wavevector, the next band of its spin lies 0.02 eV higher. Among the states within 0.1 eV of the edge, that vertical distance falls to zero.", "Holes, whose edge lies at the zone-boundary point k = (0, 0.5, 1): 13000 mₑ in the ab plane and 37000 along c, with a harmonic mean of 17000. Their density-of-states mass, with all bands and valleys, is 32.6 mₑ. At the edge's own wavevector, the next band of its spin lies 1.11 eV lower. Among the states within 0.1 eV of the edge, that vertical distance falls to about 0.79 eV.", "HSE06 puts the conduction bottom at zone-boundary point k = (0.5, 0, 0.5), so the electrons' masses may differ from these.", "HSE06 puts the valence top at Γ, so the holes' masses may differ from these.", "The gap of these bands, 1.08 eV, is well under HSE06's, 2.62, so their edges may be other states than the real ones, or have other shapes.", "The conduction band may be cerium's 4f, which r²SCAN misplaces.", "A check of the slopes at some points suggests that the interpolation makes the holes about 8% too heavy.", "The remaining notes are on the crystal's structure and ground state.", "Beside the open 4f shell of trivalent Ce, the gap in r²SCAN+rVV10 usually opens at the 4f levels, and one of this size was typically a third of HSE06's in our tests."], "on_the_method": {"known_error": "We have no test on magnets or on bands as narrow as its electrons' and holes', whose masses depend strongly on the functional, and whose real carriers often hop as small polarons."}}, "run_times": {"this_property": ["r²SCAN+rVV10 single point with band energies, 5 runs (14 atoms, 100 k-points, spin-polarised): from 80 s (bands at 1 k-point) to 4.3 min (bands at 320 k-points) on 16 vCPUs (Intel Xeon), summing to 14 min.", "BoltzTraP2, band interpolation and Boltzmann transport (14 atoms, 8 bands, 34 irreducible k-points): 4 s on 4 vCPUs (Intel Xeon).", "Together these used 3.6 vCPU-hours."]}}